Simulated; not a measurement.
{"formula": "Fe2Co3Pt4", "space_group": "C2/m", "property": "relaxed structure and formation energy", "method": {"name": "r²SCAN", "program": "our DFT code", "known_error": "On magnetic metals in our tests, it missed measured formation enthalpies by 0.08 eV per atom and volumes by 2% on average. Its competing phases and elements may have used any of our builds. Put on one zero, their energies agreed within 0.13 meV per atom in nine of ten, but about one magnetic run in fifty ended in another state."}, "notes": ["A learned potential took the relaxation's first steps, and DFT finished it. No distortion of lower symmetry was looked for, except any that an order of spins or orbitals brings, so the crystal may be unstable against one.", "The values with spin–orbit coupling rest on a further run, with no atom moved and the spins started along c. All the others leave it out. In our tests on six compounds, our DFT code and VASP differed by 0.01 eV per atom on average in the coupling's effect on the formation energy.", "The hull is built from a list of measured and predicted phases of these elements, in the same method. Most of those were relaxed by a learned potential and then loosely by DFT, which in a few left the potential's cell as it was.", "In our tests the cohesive energies of 22 transition metals missed by 0.4 eV per atom on average, and a compound carries its elements' errors in proportion.", "The states at the Fermi level are averaged over about 0.1 eV.", "A label such as Co1 counts that element's sites, in the structure's order.", "The formation energy is relative to ferromagnetic bcc Fe, ferromagnetic fcc Co (lower in r²SCAN than its usual form) and fcc Pt.", "Our list of phases has no other structure of this formula, so none was compared.", "r²SCAN puts the magnetic metals Cr, Fe and Co too low in energy beside many of their compounds, so one that has been made can seem unstable, most of all where that element is among its competing phases. In our tests, the formation energies of CoSb, Co₂P, Zr₂Co, HfCo₂, FeGe, FeSi and Cr₃Si lay about 0.1 to 0.2 eV per atom above measured ones, but those of Pt's alloys with Cr or Fe (CrPt₃, FePt, FePt₃ and Fe₃Pt) lay about as far below.", "r²SCAN can give a metal moments that are too large, or that the real one lacks, and can choose the wrong order."], "values": {"formation_energy_eV_per_atom": -0.216, "energy_above_hull_meV_per_atom": 48, "cohesive_energy_eV_per_atom": 5.35, "band_gap_eV": 0.0, "states_at_fermi_level_per_eV_per_atom": 0.56, "unenhanced_sommerfeld_coefficient_mJ_per_K2_per_mol_of_atoms": 1.31, "density_g_per_cm3": 14.7, "volume_Å3_per_atom": 13.42, "magnetic_order": "ferromagnetic", "kind_of_order_is_decided_in_this_method": true, "net_moment_μB_per_formula_unit": 13.77, "formation_energy_with_spin_orbit_eV_per_atom": -0.205, "band_gap_with_spin_orbit_eV": 0.0, "states_at_fermi_level_with_spin_orbit_per_eV_per_atom": 0.54, "dimensions_of_bonding": 3, "is_polar": false, "nearest_neighbours_Å": {"Co–Co": 2.48, "Co–Pt": 2.59, "Fe–Co": 2.61}, "neighbours": {"Fe": "5 Co (1 at 2.61, 2 at 2.64 and 2 at 2.74 Å) and 7 Pt at 2.63 to 2.70 Å [cuboctahedron]", "Co1": "8 Pt (2 at 2.62, 2 at 2.67 and 4 at 2.68 Å) and 4 Fe at 2.74 Å [cuboctahedron]", "Co2": "3 Co (1 at 2.48 and 2 at 2.79 Å), 6 Pt (3 at 2.59, 1 at 2.62 and 2 at 2.72 Å) and 3 Fe (1 at 2.61 and 2 at 2.64 Å) [cuboctahedron]", "Pt1": "6 Co (3 at 2.59, 1 at 2.62 and 2 at 2.72 Å), 3 Fe (2 at 2.63 and 1 at 2.70 Å) and 3 Pt (1 at 2.69 and 2 at 2.72 Å) [cuboctahedron]", "Pt2": "4 Co (1 at 2.62, 1 at 2.67 and 2 at 2.68 Å), 4 Fe (1 at 2.68, 2 at 2.69 and 1 at 2.70 Å) and 4 Pt (2 at 2.70 and 2 at 2.72 Å) [cuboctahedron]"}, "shortest_distances_of_other_pairs_Å": {"Fe–Fe": 3.85}, "lowest_mixture_of_other_formulas": [{"formula": "FeCoPt2", "space_group": "P4/mmm", "share_of_atoms": 0.815, "formation_energy_eV_per_atom": -0.293, "structure_is_from": "OQMD"}, {"formula": "Co3Pt", "space_group": "P6_3/mmc", "share_of_atoms": 0.148, "formation_energy_eV_per_atom": -0.117, "structure_is_from": "the Materials Project"}, {"formula": "FeCo", "space_group": "Pm-3m", "share_of_atoms": 0.037, "formation_energy_eV_per_atom": -0.219, "structure_is_from": "the Materials Project"}], "energy_above_that_mixture_meV_per_atom": 48}, "structure": {"cell": {"a": 8.406, "b": 3.85, "c": 7.904, "beta": 109.27}, "sites": [["Fe", "4i", 0.3226, 0, 0.7677], ["Co", "2a", 0, 0, 0], ["Co", "4i", 0.3439, 0, 0.4462], ["Pt", "4i", 0.0171, 0, 0.3365], ["Pt", "4i", 0.3369, 0, 0.1121]], "relaxed_in": "r²SCAN", "before_relaxation": {"source": "a calculated one from the Alexandria database", "space_group": "C2/m", "cell": {"a": 8.376, "b": 3.814, "c": 7.959, "beta": 107.3}, "sites": [["Fe", "4i", 0.3304, 0, 0.7725], ["Co", "2a", 0, 0, 0], ["Co", "4i", 0.3348, 0, 0.4524], ["Pt", "4i", 0.0082, 0, 0.3346], ["Pt", "4i", 0.3339, 0, 0.1121]]}}, "run_times": {"relaxation_and_ground_state": ["The learned potential PET-OMat, first guess at the structure, which DFT may not use (9 atoms): 11 s on 4 vCPUs (AMD EPYC).", "Our DFT code, r²SCAN single point, 2 runs (9 atoms): 13 s (72 k-points, spin-polarised) and 17 s (400 k-points, light settings) on 4 vCPUs (AMD EPYC).", "Our DFT code, r²SCAN single point, 34 runs (spin-polarised): from 8 s (9 atoms, 400 k-points, light settings) to 88 s (18 atoms, 240 k-points, light settings) on 16 vCPUs (AMD EPYC), summing to 18 min.", "Our DFT code, r²SCAN relaxation, 6 runs (spin-polarised): from 26 s (18 atoms, 160 k-points, 2 steps) to 71 s (18 atoms, 160 k-points, 12 steps) on 16 vCPUs (AMD EPYC), summing to 4.2 min.", "Our DFT code, r²SCAN single point with band energies, 2 runs (9 atoms, 756 k-points, bands at 274 k-points, spin-polarised): 37 s each on 16 vCPUs (AMD EPYC).", "Our DFT code, r²SCAN single point with density of states (9 atoms, 192 k-points, 1,536-point k-mesh for the density of states, spin-polarised): 24 s on 16 vCPUs (AMD EPYC).", "Our DFT code, r²SCAN+SOC single point with density of states (9 atoms, 192 k-points, 1,536-point k-mesh for the density of states): 77 s on 16 vCPUs (AMD EPYC).", "Together these used 6.8 vCPU-hours."]}}